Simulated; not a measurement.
{"formula": "PbBrF", "space_group": "P4/nmm", "property": "the elastic constants, and the bulk, shear and Young's moduli", "method": {"name": "small strains, starting from the crystal as relaxed in optB88-vdW", "program": "VASP 6.6.1", "run_in": "optB88-vdW", "as_run": ["VASP strained the relaxed crystal, in optB88-vdW."], "by_quantity": ["bulk modulus: optB88-vdW, Hill's mean"], "in_general": "The cell is strained slightly along each independent direction, its atoms are relaxed, and the elastic constants are read from the stresses, in the ground state's own method and magnetic order. The moduli are Hill's means for a dense polycrystal at 0 K. They say how a perfect crystal gives at first, and nothing of when it yields or breaks. Our DFT code, VASP or ABINIT gives the forces and stresses, and our own scripts fit the constants to them. Outside our DFT code they also relax the atoms, and they correct VASP's stress for its cutoff."}, "notes": ["VASP strained the relaxed crystal, in optB88-vdW."], "values": {"bulk_modulus_in_GPa": 45, "shear_modulus_in_GPa": 18, "Young's_modulus_in_GPa": 47}, "structure": {"origin_choice": 2, "cell": {"a": 4.205, "c": 7.656}, "sites": [["Pb", "2c", 0.25, 0.25, 0.1927], ["Br", "2c", 0.25, 0.25, 0.6481], ["F", "2a", 0.75, 0.25, 0]], "relaxed_in": "optB88-vdW", "starting_structure": "a measured one from the Crystallography Open Database"}, "notes_on_the_results": {"notes": ["Elastic constants in GPa (atoms relaxed under strains of about 1%, x along a and y in the plane of a and b): C₁₁ = 76.5, C₁₂ = 40.7, C₁₃ = 37.1, C₃₃ = 43.9, C₄₄ = 19.6, C₆₆ = 29.2.", "A polycrystal, by Hill's mean: bulk modulus 44.8 GPa, shear modulus 17.6 GPa, Young's modulus 46.7 GPa, Poisson's ratio 0.33."]}, "run_times": {"this_calculation": ["The learned potential PET-OMat, finite-difference Hessian to precondition DFT's relaxation, 5 runs (6 atoms): 11 to 12 s each on 4 vCPUs (AMD EPYC), summing to 56 s.", "VASP, optB88-vdW relaxation in a fixed cell for the elastic constants, 5 runs (6 atoms, 128 k-points): from 36 s (1 step) to 2.5 min (2 steps) on 16 vCPUs, summing to 9.0 min.", "Together these used 2.5 vCPU-hours."]}}